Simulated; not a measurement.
{"formula": "Ir2Zn3Al8", "space_group": "Cmmm", "property": "plasma frequency and Fermi velocity", "method": {"name": "r²SCAN", "program": "The DFT code and BoltzTraP2 26.3.1", "known_error": "In our tests on 28 metals, its plasma frequencies missed the measured ones by 13% in the median and were mostly too high, most of all in the magnets Fe and FeSn, at 1.7 and 2.6 times the measured."}, "notes": ["BoltzTraP2 interpolated the bands from 1160 irreducible k-points. The sums over the Fermi surface are at 300 K, without spin–orbit coupling. The plasma frequency is Drude's, unscreened. All electrons are taken to have one mean free path λ, which isn't calculated. Correlations that make electrons heavier are left out."], "structure": {"cell": {"a": 8.295, "b": 12.044, "c": 4.296}, "sites": [["Ir", "4i", 0, 0.221, 0], ["Zn", "2a", 0, 0, 0], ["Zn", "4h", 0.2922, 0, 0.5], ["Al", "4j", 0, 0.1187, 0.5], ["Al", "4j", 0, 0.3385, 0.5], ["Al", "8p", 0.2204, 0.3665, 0]], "relaxed_in": "r²SCAN", "starting_structure": "a calculated one from the Alexandria database"}, "values": {"plasma_frequency_eV": 5.23, "rms_fermi_velocity_1e5_m_per_s": 7.23, "resistivity_times_mean_free_path_1e-16_ohm_m2": 13.7, "lowest_plasma_frequency_eV": 4.46, "highest_plasma_frequency_eV": 6.17, "resistivity_times_mean_free_path_along_best_axis_1e-16_ohm_m2": 10.2, "resistivity_times_mean_free_path_along_worst_axis_1e-16_ohm_m2": 17.9}, "ground_state": {"method": "r²SCAN", "program": "dft", "energy_above_hull_meV_per_atom": 61, "magnetic_order": "none"}, "notes_on_the_results": {"notes": ["The plasma frequency is 6.17 eV along c, 4.93 along a and 4.46 along b, with a root mean square of 5.23. On their own k-mesh, these sums have 0.33 states per eV and atom at the Fermi level.", "The resistivity times λ is 10.2 × 10⁻¹⁶ Ω m² along c, 15.2 along a and 17.9 along b, with a harmonic mean of 13.7."]}, "run_times": {"this_property": ["r²SCAN single point with band energies, 7 runs (13 atoms, 224 k-points): from 6 s (bands at 72 k-points) to 27 s (bands at 1,160 k-points) on 16 vCPUs, summing to 85 s.", "BoltzTraP2, band interpolation and Boltzmann transport, 4 runs (13 atoms, 7 bands): from 7 s (72 irreducible k-points) to 17 s (1,160 irreducible k-points) on 4 vCPUs (Intel Xeon), summing to 44 s.", "Together these used 26 vCPU-minutes."]}}